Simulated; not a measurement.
{"formula": "La2PtSn", "space_group": "Amm2", "property": "Mössbauer parameters", "of": {"nucleus": "119Sn"}, "method": {"name": "r²SCAN", "program": "dft", "known_error": "In our tests its isomer shifts missed 27 measured ones by 0.12 mm/s on average, and its splittings were typically a quarter off, and too large for tin(II)."}, "notes": ["The parameters are for atoms at rest. Velocities are for the γ ray of 23.87 keV. The splitting has the sign of eQVzz, for the excited level's tabulated quadrupole moment Q of −132 mb (Stone, IAEA, INDC(NDS)-0833, 2021).", "The isomer shift is against CaSnO₃ or SnO₂, from the density at the nucleus by a straight line that is fitted to the measured shifts of 27 sites. How well it ranks similar crystals hasn't been tested.", "Spin–orbit coupling is left out, which can move the gradients at and beside Pt and Sn. In our tests it moved some heavy elements' by next to nothing, and Bi's in Bi₂Se₃ by over half.", "Where the asymmetry is near 1, the signs and Vzz's axis say little."], "values": {"sites": {"Sn": {"isomer_shift_mm_per_s": 1.91, "quadrupole_splitting_mm_per_s": 0.73, "Vzz_1e21_V_per_m2": -7.75, "asymmetry": 0.96, "Vzz_axis": "along b"}}}, "structure": {"cell": {"a": 4.476, "b": 4.382, "c": 11.796}, "sites": [["La", "2a", 0, 0, 0], ["La", "2b", 0.5, 0, 0.284], ["Pt", "2a", 0, 0, 0.7406], ["Sn", "2b", 0.5, 0, 0.5744]], "relaxed_in": "r²SCAN", "starting_structure": "a calculated one from the Open Quantum Materials Database"}, "ground_state": {"method": "r²SCAN", "program": "dft", "energy_above_hull_meV_per_atom": 67, "magnetic_order": "none"}, "notes_on_the_results": {"notes": ["By Löwdin's projections, Sn's valence shell holds 1.37 s and 3.15 p electrons, of which the p orbital along the axis of Vzz holds 1.06 electrons, and the two across it 1.04 each on average. These counts move charge from anions to cations, so they compare only between sites with like neighbours, and to about 0.03 electron. In our tests an imbalance of under 0.2 electron followed the gradient poorly. In a few test crystals an s electron was worth about +3.6 mm/s of shift, and a p electron −0.4."]}, "run_times": {"this_property": ["r²SCAN single point with electric field gradients, 2 runs (4 atoms): 24 s (3,600 k-points) and 55 s (9,000 k-points) on 16 vCPUs.", "r²SCAN single point (4 atoms, 1,920 k-points): 86 s on 4 vCPUs (Intel Xeon).", "Together these used 27 vCPU-minutes."]}}